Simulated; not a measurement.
{"formula": "Ba2Hg(BO3)2", "space_group": "C2/m", "property": "band gap", "method": {"name": "HSE06, without phonons or spin–orbit coupling, but for the values that name the coupling", "program": "dft", "known_error": "In our tests on 150 semiconductors to which it gave 1 to 4 eV, HSE06 missed the measured gap by 0.3 eV on average, and was up to about 1 eV too narrow in ionic ones."}, "notes": ["The change that spin–orbit coupling makes to the gap is from HSE06 made self-consistent with it.", "Coordinates of k are in the reciprocal axes of the conventional cell."], "values": {"band_gap_eV": 2.95, "gap_type": "direct", "valence_top_at": "Γ", "conduction_bottom_at": "Γ", "least_direct_gap_eV": 2.95, "band_gap_with_spin_orbit_eV": 2.91, "least_direct_gap_with_spin_orbit_eV": 2.91}, "structure": {"cell": {"a": 10.087, "b": 5.295, "c": 6.618, "beta": 117.27}, "sites": [["Ba", "4i", 0.2037, 0, 0.6952], ["Hg", "2a", 0, 0, 0], ["B", "4i", 0.4596, 0, 0.2443], ["O", "4i", 0.3089, 0, 0.1626], ["O", "8j", 0.0413, 0.2753, 0.2892]], "relaxed_in": "r²SCAN", "starting_structure": "a calculated one from the Open Quantum Materials Database"}, "ground_state": {"method": "r²SCAN", "program": "dft", "energy_above_hull_meV_per_atom": 18, "band_gap_eV": 1.92, "band_gap_with_spin_orbit_eV": 1.89, "magnetic_order": "none"}, "notes_on_the_results": {"notes": ["The valence bands are as high at the zone-boundary point k = (1, 0, 0), to within 0.01 eV."]}, "run_times": {"this_property": ["HSE06 single point with band energies, 2 runs (11 atoms): 13 s (30 k-points, bands at 1 k-point) and 32 s (60 k-points, bands at 3 k-points) on 16 vCPUs (Intel Xeon).", "HSE06+SOC single point with band energies (11 atoms, 30 k-points, bands at 1 k-point): 41 s on 16 vCPUs (Intel Xeon).", "Together these used 23 vCPU-minutes."]}}